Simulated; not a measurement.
{"property": "capture of carriers at a defect's level", "host": "Hf₀.₅Zr₀.₅O₂ in hafnia's polar orthorhombic form, with Hf and Zr in alternate (001) planes", "formula": "HfZrO4", "space_group": "Pc", "defect": "a vacancy of Hf next to an interstitial H", "symbol": "v_Hf–H_i", "level": "(-1/-2)", "method": "Every value is calculated by DFT, and not measured, in our plane-wave PAW DFT code. Each is under its method's name: the screened hybrid HSE06; DD-r²SCAN, which is r²SCAN with a share of 1/ε∞ = 0.205 of unscreened exact exchange; the middle-range hybrid HISS; or plain r²SCAN, whose gap is too narrow. The cell has 144 sites, on r²SCAN's lattice, with one mean-value k-point and smooth cutoffs centred on 510 eV (HSE06 and HISS) and 540 eV (DD-r²SCAN and r²SCAN). Each charge's start came from a search of many sites, shapes and spins in r²SCAN and HSE06, on an earlier build. HSE06 relaxed those starts. To find two states that a downhill path joins, one charge's structure is then given the other charge and relaxed. Each method relaxed both states at those spins, and followed each along the line through the minima, with closed shells kept unpolarised. Lower electronic states were searched for at both minima's structures, and not at the other points. The points take a looser SCF tolerance than the default, which moved a test's energy by under 0.2 meV. Where the carrier leaves its orbital on the defect, the difference of the two curves is extended as a straight line. Levels have Kumagai and Oba's correction (Phys. Rev. B 89, 195205), and count from that method's own band edges. The ions beyond the cell are added, as a second vibration that a point charge displaces, to the relaxation energies, Huang–Rhys factors, light, barriers and cross-sections. Cross-sections follow Alkauskas, Yan and Van de Walle (Phys. Rev. B 90, 075202), on each method's anharmonic curves. All take HSE06's electron–phonon coupling with the bands within 26 meV of the edge, uncorrected for the cell's charge, and a point charge's Sommerfeld factor at HSE06's harmonic mean mass. That analysis is by our own code. There is no spin–orbit coupling, dispersion term, vibrational entropy or narrowing of the gap by vibrations.", "lab_check": {"result": "This kind missed most of the marks that were set before it was compared with measurements. Only its levels passed. The figures are HSE06's, mostly for Si, Ge and GaN, and no gate oxide or silicon nitride was checked.", "levels": "Passed in HSE06 and DD-r²SCAN, and missed in the other two. 55 of 57 were found, and missed by 0.13 eV on average (10% of the gap), and by up to 0.67. DD-r²SCAN's missed by 0.13, HISS's by 0.18 and r²SCAN's by 0.28. Differences within a host missed by 0.14 eV, which is 90% of their mean size, though those over 0.2 eV had the right sign in 93% of pairs. The only three in oxides (Ga₂O₃ and ZnO) were all about 0.4 eV too shallow (34 to 71% of their depth). HSE06's gaps of GaN and AlN are 8% too narrow, and the other hybrids' 5 to 16% too wide. Oxides' gaps may be further off.", "relaxation_energies": "Missed. 20 were too large by 0.17 eV on average (53% of the measured mean), as an offset and not a factor, and the other hybrids' were larger still. In GaN about 0.07 eV of that comes from how the measured ones are defined. Changes within a host were good to 28%, and those over 0.1 eV had the right sign in 96% of pairs. Ten phonon energies were 37% too low, largely as they leave out the ions beyond the cell.", "light": "Missed. All 16 energies were too low, by 0.45 eV on average (17%; DD-r²SCAN's missed by 12% and HISS's by 11%) and by up to 1.3 in ZnO, though changes over 0.2 eV within a host all had the right sign. Ten widths in GaN were within 11% on average, but their order was unreliable.", "cross_sections": "Missed badly. 30 of 44 got a value. The 16 that release under three times their relaxation energy were off by a median factor of 10, and by up to 10⁵. The other 14 were off by a median factor of about 6,000, and by up to 10¹⁰ or more, nearly all too low, as were all 7 at attractive centres.", "barriers": "Missed. The cross-sections' own had a value for only 11, which missed by 0.02 eV on average, or as much as their size. Of the 16 classical barriers on the curves, 8 were under 0.1 eV, and the rest were 0.12 to 2.3 eV. So a high barrier or a small cross-section here doesn't show that the real capture is slow."}, "known_error": "A random sample, of 69 levels of 25 defects, was repeated in HSE06 in a cell about twice as large, at one k-point. In gaps over 2 eV the levels moved by 0.3% of the gap on average, the relaxation energies by 1.5% of their mean and the barriers by 5% of theirs. In narrower gaps those were 1.3%, 7% and 27%, the last mostly in a few cases. Cross-sections typically moved under twofold, but at worst by over 10⁵ (in Ge). By the later, fuller set of those repeats, about one in nine distances between the minima, and one in seven Huang–Rhys factors, moved by 10% or more. Searching 26 crossings in all coordinates changed their barriers by about 20% of their mean, and lowered 5 by over 0.1 eV. In a small cell, VASP's HSE06 repeated 172 sums of the two relaxation energies to 0.3% of their mean in the wider gaps, and to 0.5% in the narrower. In one more it ended in another electronic state, and was 55% higher. A barrier that rests on an extended curve is rough. Searching 61 defects again, with three times the random moves, found a lower state at 7 of their 183 stable charges (4%).", "definitions": "Q is the mass-weighted distance along the straight line from the higher charge's minimum (x = 0) to the lower's (x = 1). A charge's relaxation energy is its energy at the other's structure above its own minimum. Its phonon energy is from the cell's curvature along Q about that minimum, and its Huang–Rhys factor counts the phonons in its relaxation. A barrier on the curves is the least classical energy at which the two states meet, with the carrier at its band's edge. Tunnelling or a crossing off the line can make a real activation energy far lower, and a repulsive centre's field adds to it. Marcus's is (released − λ)²/4λ, for the mean relaxation energy λ, where the two are within twofold. A capture is inverted if it releases more than the final charge's relaxation energy. Light's energies are vertical ones, between the level and that band's edge. They're given where they lie in the gap and both charges keep the carrier on the defect, and don't show that it glows. A width is at half height, for a Gaussian. It takes one vibration along the line for all those in the cell, and so is narrower than they would give wherever soft and stiff ones both take part. A cross-section is for direct capture by many phonons alone, into one final structure, and is the coefficient over √(3kT/m), with the density-of-states mass. It leaves out capture through excited or hydrogen-like states, other vibrations, Auger capture and light, so a real one can be far larger. The carrier is taken to be in its band, though many oxides trap holes by themselves. A host's atom between the sites, with an empty site beside it, has sometimes just swung aside by about 1 Å, with its bonds whole. A small v is a vacancy.", "notes_with_values_in_HSE06_unless_they_name_another_method": ["In this host HSE06 traps a hole with no defect, about 0.35 eV from its band's edge. So a defect binds one only by as much as its level is deeper than that.", "Some of these results are doubtful; see the notes after them."], "band_gap_eV": {"HSE06": 5.62, "DD-r²SCAN": 6.33, "HISS": 6.49, "r²SCAN": 4.47}, "level_above_valence_band_eV": {"HSE06": 2.11, "DD-r²SCAN": 2.22, "HISS": 2.62, "r²SCAN": 1.14}, "distance_between_the_minima_u½Å": {"HSE06": 5.62, "DD-r²SCAN": 5.55, "HISS": 5.54, "r²SCAN": 5.51}, "longest_move_of_an_atom_Å": {"HSE06": 1.08, "DD-r²SCAN": 1.06, "HISS": 1.08, "r²SCAN": 1.04}, "part_of_each_relaxation_energy_from_ions_beyond_the_cell_eV": 0.29, "states": [{"charge": -1, "net_spin_μB": 0, "structure_in_HSE06": "One H lies between the sites, with 1 O at 0.97 Å. A 7-fold site of Hf is empty, 1.40 Å from the H. Of the host's other atoms, these have drawn together: O–O from 2.72 to 1.45 Å. Of the host's other atoms, these have drawn apart: O–Hf from 2.14 to 3.24 Å.", "relaxation_is_a_rough_one_from_an_extended_curve_in": "HSE06, DD-r²SCAN and r²SCAN", "relaxation_energy_eV": {"HSE06": 3.0, "DD-r²SCAN": 3.08, "HISS": 3.75, "r²SCAN": 1.95}, "phonon_energy_meV": {"HSE06": 86, "DD-r²SCAN": 86, "HISS": 95, "r²SCAN": 77}, "Huang_Rhys_factor": {"HSE06": 35.0, "DD-r²SCAN": 36.0, "HISS": 40.0, "r²SCAN": 25.0}}, {"charge": -2, "net_spin_μB": 1, "structure_in_HSE06": "One H lies between the sites, with 1 O at 0.97 Å. A 7-fold site of Hf is empty, 1.45 Å from the H.", "relaxation_is_a_rough_one_from_an_extended_curve_in": "HSE06, DD-r²SCAN, HISS and r²SCAN", "relaxation_energy_eV": {"HSE06": 4.33, "DD-r²SCAN": 4.64, "HISS": 4.95, "r²SCAN": 4.05}, "phonon_energy_meV": {"HSE06": 49, "DD-r²SCAN": 50, "HISS": 51, "r²SCAN": 48}, "Huang_Rhys_factor": {"HSE06": 85.0, "DD-r²SCAN": 91.0, "HISS": 94.0, "r²SCAN": 82.0}}], "electron_capture": {"reaction": "v_Hf–H_i(-1) + e⁻ → v_Hf–H_i(-2)", "centre": "repulsive", "energy_released_eV": {"HSE06": 3.51, "DD-r²SCAN": 4.11, "HISS": 3.88, "r²SCAN": 3.33}, "barrier_rests_on_an_extended_curve_in": "HSE06, DD-r²SCAN, HISS and r²SCAN", "barrier_on_the_curves_eV": {"HSE06": 0.08, "DD-r²SCAN": 0.03, "r²SCAN": 0.06}, "Marcus's_barrier_eV": {"HSE06": 0.0, "DD-r²SCAN": 0.0, "HISS": 0.01}, "no_cross_section": "No usable electron–phonon coupling was obtained."}, "hole_capture": {"reaction": "v_Hf–H_i(-2) + h⁺ → v_Hf–H_i(-1)", "centre": "attractive", "energy_released_eV": {"HSE06": 2.11, "DD-r²SCAN": 2.22, "HISS": 2.62, "r²SCAN": 1.14}, "barrier_rests_on_an_extended_curve_in": "r²SCAN", "Marcus's_barrier_eV": {"HSE06": 0.16, "DD-r²SCAN": 0.17, "HISS": 0.17}, "no_cross_section": "No usable electron–phonon coupling was obtained."}, "agreement_between_methods": {"the_level_lies": {"in the gap's lower half": "HSE06, DD-r²SCAN, HISS and r²SCAN"}, "the_lower_barrier_on_the_curves_is": {"the electron's": "HSE06, DD-r²SCAN, HISS and r²SCAN"}, "the_electron's_capture_is": {"not inverted": "HSE06, DD-r²SCAN, HISS and r²SCAN"}, "the_hole's_capture_is": {"not inverted": "HSE06, DD-r²SCAN, HISS and r²SCAN"}, "range_of_λ_among_the_hybrids_as_percent_of_its_mean": 17}, "atoms_in_HSE06": {"orbital_that_takes_the_carrier": "By Löwdin's projections at x = 0.5 and one k-point, which can make like atoms differ, it has 49% on O2 (mostly p) and 30% on O4 (mostly p), and 3% on the half of the atoms that is furthest from the defect.", "bonds_and_near_distances_that_change_most_Å_from_-1_to_-2": ["O4–O2 1.448 → 2.794", "O2–Hf1 3.241 → 2.111", "O2–O6 3.220 → 4.188", "O5–O2 3.858 → 4.571", "O2–O9 2.89 → 2.21", "O4–Zr4 2.747 → 3.085", "Zr3–O4 2.254 → 1.985", "O2–O1 2.919 → 3.137", "O4–Hf2 2.129 → 1.941", "Zr3–O10 2.256 → 2.378"], "shortest_distances_between_a_vacancy's_neighbours_Å": ["O–O 1.45 → 2.79 (2.72 in the perfect crystal)", "O–O 2.61 → 2.62 (2.53 in the perfect crystal)", "O–O 2.73 → 2.72 (2.53 in the perfect crystal)", "O–O 2.77 → 2.75 (2.53 in the perfect crystal)", "O–O 2.80 → 2.79 (2.54 in the perfect crystal)", "O–O 2.83 → 2.80 (2.79 in the perfect crystal)"], "columns": "atom | place at x = 0, in Å from the defect's middle | move to x = 1, in Å | moments at x = 0 and 1, in μB | Bader charges likewise", "nearest_atoms": ["H1 | -0.02 0.23 0.66 | -0.06 -0.07 0.07 | 0.00 0.00 | 0.65 0.64", "O1 | 0.48 0.71 1.34 | -0.02 0.00 -0.01 | 0.00 0.00 | -1.34 -1.34", "O2 | 0.07 1.22 -1.50 | -0.91 0.56 0.19 | 0.00 0.76 | -0.66 -0.84", "O3 | -1.46 -1.24 0.66 | 0.01 0.02 0.01 | 0.00 0.00 | -1.32 -1.33", "O4 | 1.50 1.02 -1.58 | 0.30 -0.11 0.02 | 0.00 0.01 | -0.80 -1.29", "O5 | 1.35 -1.67 0.72 | 0.00 -0.02 0.00 | 0.00 0.00 | -1.33 -1.33", "O6 | 1.25 -1.73 -2.04 | 0.02 -0.04 0.02 | 0.00 0.00 | -1.34 -1.34", "O7 | -2.05 1.49 1.13 | -0.06 0.02 0.07 | 0.00 0.00 | -1.37 -1.36", "O8 | -1.72 -1.39 -2.06 | 0.02 0.04 0.01 | 0.00 0.00 | -1.31 -1.32", "Zr1 | -0.36 2.53 1.92 | -0.02 0.00 -0.01 | 0.00 0.00 | 2.75 2.74", "Zr2 | 2.33 -0.28 1.89 | -0.01 0.00 -0.01 | 0.00 0.00 | 2.73 2.73", "Zr3 | 2.27 -0.30 -3.23 | 0.00 0.08 0.11 | 0.00 0.00 | 2.74 2.74", "Zr4 | -0.17 2.43 -3.24 | -0.08 0.04 -0.01 | 0.00 0.01 | 2.72 2.73", "Hf1 | -2.75 2.51 -0.55 | 0.04 -0.04 -0.05 | 0.00 0.01 | 2.74 2.76", "Hf2 | 2.65 2.55 -0.64 | -0.03 -0.10 -0.04 | 0.00 0.00 | 2.77 2.75", "O9 | -1.56 3.57 -1.88 | -0.01 0.20 -0.01 | 0.00 0.17 | -1.40 -1.30", "O10 | 3.90 -1.24 -4.47 | 0.02 -0.01 0.00 | 0.00 0.00 | -1.39 -1.39"]}, "curves_in_HSE06": {"columns": "x | Q in u½Å | the cell's energy in eV above its own minimum, of v_Hf–H_i(-1) | of v_Hf–H_i(-2). Brackets mark a point that the curve leaves out, as one charge's electrons are changing their state there or before it, and a dash one that wasn't obtained.", "points": ["-0.25 | -1.41 | 2.658 | –", "-0.20 | -1.11 | 1.448 | –", "-0.14 | -0.79 | 0.636 | –", "-0.09 | -0.51 | 0.239 | (3.901)", "0.00 | 0.00 | 0.000 | (3.648)", "0.10 | 0.56 | 0.186 | 3.059", "0.20 | 1.12 | 0.605 | 2.235", "0.30 | 1.69 | 1.109 | 1.602", "0.40 | 2.25 | 1.608 | 1.176", "0.50 | 2.81 | 2.046 | 0.892", "0.60 | 3.37 | 2.376 | 0.689", "0.70 | 3.93 | 2.559 | 0.494", "0.80 | 4.50 | 2.635 | 0.262", "0.90 | 5.06 | 2.651 | 0.074", "1.00 | 5.62 | (2.659) | 0.000", "1.14 | 6.41 | (2.855) | 0.208", "1.23 | 6.92 | (3.243) | 0.648", "1.32 | 7.43 | (3.988) | 1.455", "1.41 | 7.90 | (5.150) | 2.665"]}, "host_crystal": {"primitive_cell_Å": ["0.0000 5.0511 0.0000", "-0.0077 0.0000 5.0781", "5.2654 0.0000 -0.0080"], "supercell_matrix": [[-2, 1, -1], [1, -2, -1], [-1, -2, 1]], "nearest_image_Å": 12.5, "means_over_directions_in_r²SCAN": {"optical_permittivity": 4.88, "static_permittivity": 23.6, "mean_longitudinal_optical_phonon_meV": 83}, "masses_of_one_band_and_valley_in_HSE06": {"electron": {"density_of_states": 1.8, "harmonic_mean": 1.8}, "hole": {"density_of_states": 2.5, "harmonic_mean": 1.7}}}, "notes_on_the_results": {"notes_with_values_in_HSE06_unless_they_name_another_method": ["At the other charge's structure v_Hf–H_i(-1) has a lower electronic state than the one whose values are given: by 1.39 eV in HISS (net spin 2 μB).", "This v_Hf–H_i(-2) lies 0.13 eV above the lowest that was found at that charge, and so is metastable. The level between the two charges' lowest states is at 1.98 eV from the valence band's edge.", "v_Hf–H_i(-2) is never the lowest charge (a negative U), by at least 0.32 eV: -1 and -3 are equal at 1.66 eV from the valence band's edge.", "In HSE06, DD-r²SCAN, HISS and r²SCAN an atom moves by over 0.6 Å, so one straight vibration describes the change only roughly."]}, "run_times": ["HSE06 relaxation and search for lower electronic states in our DFT code, 4 runs (144 atoms): 39 to 76 s each on one H100.", "HSE06 in our DFT code: both charges' relaxations, the points of both curves, and the searches for lower electronic states (144 atoms): 413 s on one H100.", "HSE06 relaxation of the perfect supercell, and band edges in the primitive cell, in our DFT code (144 atoms): 24 s on one H200.", "DD-r²SCAN in our DFT code: both charges' relaxations, the points of both curves, and the searches for lower electronic states (144 atoms): 447 s on one H100.", "DD-r²SCAN relaxation of the perfect supercell, and band edges in the primitive cell, in our DFT code (144 atoms): 24 s on one H200.", "HISS in our DFT code: both charges' relaxations, the points of both curves, and the searches for lower electronic states (144 atoms): 522 s on one H100.", "HISS relaxation of the perfect supercell, and band edges in the primitive cell, in our DFT code (144 atoms): 34 s on one H200.", "r²SCAN in our DFT code: both charges' relaxations, the points of both curves, and the searches for lower electronic states (144 atoms): 1,273 s on 32 vCPUs (Intel Xeon 6975P-C).", "r²SCAN relaxation of the perfect supercell, and band edges in the primitive cell, in our DFT code (144 atoms): 17 s on 32 vCPUs (AMD EPYC)."]}